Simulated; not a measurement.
{"formula": "Li2PdRhF8", "space_group": "Cmmm", "property": "effective masses", "method": {"name": "r²SCAN without spin–orbit coupling or phonons, as the bare bands' conductivity masses, averaged over each edge's carriers at 300 K", "program": "The DFT code and BoltzTraP2 26.3.1", "known_error": "We have no test on magnets or on bands as narrow as its holes', whose masses depend strongly on the functional, and whose real carriers often hop as small polarons."}, "notes": ["A carrier's mass is the harmonic mean over directions.", "The distance to the next band is the least at one k-point, among the states within 0.1 eV of the edge.", "A density-of-states mass is that of one band with both spins which would hold as many carriers.", "The moments are held in their order, which a real crystal may have lost at 300 K. Another order, even of nearly the same energy, can halve or double a heavy mass.", "Values are capped at 50 mₑ. A heavier mass is only rough, and the interpolation's noise can make it far too light.", "Coordinates of k are in the reciprocal axes of the conventional cell.", "The remaining notes are on the crystal's structure and ground state.", "r²SCAN can choose the wrong magnetic order, or give one to a crystal that really has none."], "caution": "Some of these results are doubtful; see the notes after them.", "structure": {"cell": {"a": 6.417, "b": 6.657, "c": 6.343}, "sites": [["Li", "4k", 0, 0, 0.2624], ["Pd", "2b", 0.5, 0, 0], ["Rh", "2c", 0.5, 0, 0.5], ["F", "4g", 0.1983, 0, 0], ["F", "4h", 0.1949, 0, 0.5], ["F", "8n", 0, 0.3069, 0.2628]], "relaxed_in": "r²SCAN", "starting_structure": "a calculated one from the Alexandria database"}, "values": {"electron_mass_mₑ": 1.8, "electron_masses_by_direction_mₑ": {"along a": 0.77, "along c": 2.9, "along b": 36}, "electron_density_of_states_mass_mₑ": 3.0, "effective_density_of_conduction_states_at_300_K_per_cm3": 1.3e+20, "conduction_bottom_at": "near k = (0, 0.75, 0.5)", "distance_to_the_next_conduction_band_of_its_spin_eV": 1.83, "distance_to_the_conduction_bottom_of_the_other_spin_eV": 0.42, "hole_mass_mₑ": 16, "hole_masses_by_direction_mₑ": {"along a": 6.6, "along c": 43, "along b": "over 50"}, "hole_density_of_states_mass_mₑ": 13, "effective_density_of_valence_states_at_300_K_per_cm3": 1.2e+21, "valence_top_at": "zone-boundary point k = (0, 1, 0)", "distance_to_the_next_valence_band_of_its_spin_eV": 0.03, "distance_to_the_valence_top_of_the_other_spin_eV": 0.02}, "ground_state": {"method": "r²SCAN", "program": "dft", "energy_above_hull_meV_per_atom": 16, "magnetic_order": "ferromagnetic", "kind_of_order_is_decided_in_this_method": false}, "notes_on_the_results": {"notes": ["Holes, whose edge lies at the zone-boundary point k = (0, 1, 0): 6.59 mₑ along a, 42.8 along c and 76 along b, with a harmonic mean of 15.9. Their density-of-states mass, that of one band with both spins which would hold as many carriers as all their valleys do, is 12.9 mₑ. At the edge's own wavevector, the next band of its spin lies 0.29 eV lower. Among the states within 0.1 eV of the edge, that vertical distance falls to about 0.03 eV. The other spin's edge lies about 0.02 eV lower.", "HSE06 puts the conduction bottom at zone-boundary point k = (0, 1, 0.5), so the electrons' masses may differ from these.", "The gap of these bands, 0.40 eV, is well under HSE06's, 1.94, so their edges may be other states than the real ones, or have other shapes.", "The remaining notes are on the crystal's structure and ground state.", "The magnetic order is undecided, since the lowest states are too close to rank with confidence.", "The gap depends on the order: in r²SCAN and on the same k-points, another state, with opposed spins and no net moment, has a gap that is 0.06 eV wider.", "Without a U, the gap in r²SCAN of a compound with moments on an open d shell can be several times too narrow."]}, "run_times": {"this_property": ["r²SCAN single point with band energies, 5 runs (12 atoms, 256 k-points, spin-polarised): from 10 s (bands at 80 k-points) to 28 s (bands at 320 k-points) on 16 vCPUs (Intel Xeon), summing to 86 s.", "r²SCAN single point with band energies (12 atoms, 256 k-points, bands at 1 k-point, spin-polarised): 31 s on 4 vCPUs (Intel Xeon).", "BoltzTraP2, band interpolation and Boltzmann transport (12 atoms, 6 bands, 530 irreducible k-points): 9 s on 4 vCPUs (AMD EPYC).", "Together these used 26 vCPU-minutes."]}}